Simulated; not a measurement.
{"formula": "SrCaLa2Ir", "space_group": "P4/mmm", "property": "Bader charges", "method": {"name": "r²SCAN, with Bader's analysis of the density", "program": "our DFT code", "known_error": "In our tests on over 100 crystals, our DFT code's and VASP's mean charges of an element differed by 0.01 e in the median, and by about 0.3 e at most, in perchlorates, where our DFT code's match a calculation with all the electrons."}, "notes": ["A Bader charge is not an oxidation state: in a salt it's usually smaller, and in an alloy it also counts how the atoms share the space.", "Our own script averages the atoms' charges, and gives any maximum of the density on a bond between two like atoms of a non-metal or metalloid to those atoms.", "Electrons between the atoms, as in an electride, count as an atom's unless the density has a maximum there.", "The values leave out spin–orbit coupling."], "structure": {"cell": {"a": 5.649, "c": 5.954}, "sites": [["Sr", "1a", 0, 0, 0], ["Ca", "1c", 0.5, 0.5, 0], ["La", "2e", 0, 0.5, 0.5], ["Ir", "1d", 0.5, 0.5, 0.5]], "relaxed_in": "r²SCAN", "starting_structure": "a calculated one from the Alexandria database"}, "values": {"mean_charges_e": {"Sr": 0.66, "Ca": 1.21, "La": 0.42, "Ir": -2.72}, "mean_basin_volumes_Å3": {"Sr": 36.4, "Ca": 19.3, "La": 43.3, "Ir": 47.7}}, "ground_state": {"method": "r²SCAN", "program": "our DFT code", "energy_above_hull_meV_per_atom": 40, "magnetic_order": "none"}, "run_times": {"this_property": ["Our DFT code, r²SCAN single point with Bader charges (5 atoms, 490 k-points): 13 s on 4 vCPUs (AMD EPYC)."]}}